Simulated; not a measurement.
{"formula": "WPd12Ga3", "space_group": "P4/mmm", "property": "relaxed structure and formation energy", "method": {"name": "r²SCAN", "program": "dft", "known_error": "On alloys and other crystals with few anions or none in our tests, it missed measured formation enthalpies by 0.05 eV per atom and volumes by 1.5% on average. Its competing phases and elements may have used any of our builds. Put on one zero, their energies agreed within 0.13 meV per atom in nine of ten, but about one magnetic run in fifty ended in another state."}, "notes": ["A learned potential took the relaxation's first steps, and DFT finished it. No distortion of lower symmetry was looked for, except any that an order of spins or orbitals brings, so the crystal may be unstable against one.", "The values with spin–orbit coupling rest on a further run, with no atom moved. All the others leave it out.", "The hull is built from a list of measured and predicted phases of these elements, in the same method. Most of those were relaxed by a learned potential and then loosely by DFT, which in a few left the potential's cell as it was.", "In our tests the cohesive energies of 22 transition metals missed by 0.4 eV per atom on average, and a compound carries its elements' errors in proportion.", "The states at the Fermi level are averaged over about 0.1 eV.", "A label such as Pd1 counts that element's sites, in the structure's order.", "The formation energy is relative to bcc W, fcc Pd (ferromagnetic in r²SCAN, unlike the real metal; the moments lower that metal by about 10 meV per Pd atom) and α-Ga.", "Our list of phases has no other structure of this formula, so none was compared."], "structure": {"cell": {"a": 3.885, "c": 15.628}, "sites": [["W", "1a", 0, 0, 0], ["Pd", "1c", 0.5, 0.5, 0], ["Pd", "1d", 0.5, 0.5, 0.5], ["Pd", "2h", 0.5, 0.5, 0.2474], ["Pd", "4i", 0, 0.5, 0.121], ["Pd", "4i", 0, 0.5, 0.3751], ["Ga", "1b", 0, 0, 0.5], ["Ga", "2g", 0, 0, 0.2604]], "relaxed_in": "r²SCAN", "before_relaxation": {"source": "a calculated one from the Alexandria database", "space_group": "P4/mmm", "cell": {"a": 3.925, "c": 15.745}, "sites": [["W", "1a", 0, 0, 0], ["Pd", "1c", 0.5, 0.5, 0], ["Pd", "1d", 0.5, 0.5, 0.5], ["Pd", "2h", 0.5, 0.5, 0.2475], ["Pd", "4i", 0, 0.5, 0.121], ["Pd", "4i", 0, 0.5, 0.375], ["Ga", "1b", 0, 0, 0.5], ["Ga", "2g", 0, 0, 0.2597]]}}, "values": {"formation_energy_eV_per_atom": -0.368, "energy_above_hull_meV_per_atom": 40, "cohesive_energy_eV_per_atom": 4.47, "band_gap_eV": 0.0, "states_at_fermi_level_per_eV_per_atom": 0.48, "unenhanced_sommerfeld_coefficient_mJ_per_K2_per_mol_of_atoms": 1.14, "density_g_per_cm3": 11.76, "volume_Å3_per_atom": 14.74, "magnetic_order": "none", "formation_energy_with_spin_orbit_eV_per_atom": -0.364, "band_gap_with_spin_orbit_eV": 0.0, "states_at_fermi_level_with_spin_orbit_per_eV_per_atom": 0.49, "dimensions_of_bonding": 3, "is_polar": false, "nearest_neighbours_Å": {"Pd–Ga": 2.64, "Pd–Pd": 2.71, "W–Pd": 2.71}, "neighbours": {"W": "12 Pd (8 at 2.71 and 4 at 2.75 Å) [cuboctahedron]", "Pd1": "8 Pd at 2.71 Å and 4 W at 2.75 Å [cuboctahedron]", "Pd2 and Pd3": "4 Ga at 2.75 Å and 8 Pd at 2.75 to 2.78 Å [cuboctahedron]", "Pd4": "2 W at 2.71 Å, 8 Pd (2 at 2.71, 4 at 2.75 and 2 at 2.77 Å) and 2 Ga at 2.92 Å [cuboctahedron]", "Pd5": "4 Ga (2 at 2.64 and 2 at 2.75 Å) and 8 Pd (6 at 2.75 and 2 at 2.78 Å) [cuboctahedron]", "Ga1 and Ga2": "12 Pd at 2.64 to 2.92 Å [cuboctahedron]"}, "shortest_distances_of_other_pairs_Å": {"Ga–Ga": 3.75, "W–W": 3.88}, "lowest_mixture_of_other_formulas": [{"formula": "Pd13Ga5", "space_group": "C2/m", "share_of_atoms": 0.675, "formation_energy_eV_per_atom": -0.558, "structure_is_from": "the Materials Project"}, {"formula": "WPd8", "space_group": "I4/mmm", "share_of_atoms": 0.295, "formation_energy_eV_per_atom": -0.107, "structure_is_from": "Alexandria"}, {"formula": "W", "share_of_atoms": 0.03}], "energy_above_that_mixture_meV_per_atom": 40}, "notes_on_the_results": {"notes": ["No lower state came from starting with parallel or opposed spins."]}, "run_times": {"relaxation_and_ground_state": ["The learned potential PET-MAD, first guess at the structure, which DFT may not use (16 atoms): 16 s on 4 vCPUs (AMD EPYC).", "r²SCAN single point, 5 runs (16 atoms): from 22 s (196 k-points, light settings) to 45 s (36 k-points, spin-polarised) on 4 vCPUs (Intel Xeon), summing to 2.5 min.", "r²SCAN single point, 7 runs: from 15 s (16 atoms, 243 k-points, spin-polarised, light settings) to 39 s (32 atoms, 128 k-points, spin-polarised, light settings) on 16 vCPUs (Intel Xeon), summing to 2.7 min.", "r²SCAN relaxation (16 atoms, 196 k-points, 5 steps): 19 s on 16 vCPUs (Intel Xeon).", "r²SCAN single point with band energies (16 atoms, 196 k-points, bands at 111 k-points): 11 s on 16 vCPUs (AMD EPYC).", "r²SCAN single point with density of states (16 atoms, 98 k-points, 784-point k-mesh for the density of states): 8 s on 16 vCPUs (AMD EPYC).", "r²SCAN+SOC single point with density of states (16 atoms, 98 k-points, 784-point k-mesh for the density of states): 38 s on 16 vCPUs (AMD EPYC).", "Together these used 74 vCPU-minutes."]}}